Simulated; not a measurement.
{"formula": "Ba2AgZn5", "space_group": "Cmcm", "property": "relaxed structure and formation energy", "method": {"name": "r²SCAN", "program": "dft", "known_error": "On alloys and other crystals with few anions or none in our tests, it missed measured formation enthalpies by 0.05 eV per atom and volumes by 1.5% on average. Its competing phases and elements may have used any of our builds. Put on one zero, their energies agreed within 0.13 meV per atom in nine of ten, but about one magnetic run in fifty ended in another state."}, "notes": ["The hull is built from a list of measured and predicted phases of these elements, in the same method. Most of those were relaxed by a learned potential and then loosely by DFT, which in a few left the potential's cell as it was.", "In our tests the cohesive energies of 22 transition metals missed by 0.4 eV per atom on average, and a compound carries its elements' errors in proportion.", "The states at the Fermi level are averaged over about 0.1 eV.", "A label such as Ba1 counts that element's sites, in the structure's order.", "The formation energy is relative to bcc Ba, fcc Ag and hcp Zn.", "Our list of phases has no other structure of this formula, so none was compared."], "structure": {"cell": {"a": 4.602, "b": 17.392, "c": 9.59}, "sites": [["Ba", "4a", 0, 0, 0], ["Ba", "4c", 0, 0.1968, 0.25], ["Ag", "4c", 0, 0.5546, 0.25], ["Zn", "4c", 0, 0.3967, 0.25], ["Zn", "8f", 0, 0.1823, 0.6172], ["Zn", "8f", 0, 0.3418, 0.5034]], "relaxed_in": "r²SCAN", "before_relaxation": {"source": "a calculated one from the Alexandria database", "space_group": "Cmcm", "cell": {"a": 4.767, "b": 17.474, "c": 9.564}, "sites": [["Ba", "4a", 0, 0, 0], ["Ba", "4c", 0, 0.2005, 0.25], ["Ag", "4c", 0, 0.5585, 0.25], ["Zn", "4c", 0, 0.4009, 0.25], ["Zn", "8f", 0, 0.1859, 0.613], ["Zn", "8f", 0, 0.3426, 0.5076]]}}, "values": {"formation_energy_eV_per_atom": -0.189, "energy_above_hull_meV_per_atom": 73, "cohesive_energy_eV_per_atom": 1.98, "band_gap_eV": 0.0, "states_at_fermi_level_per_eV_per_atom": 0.55, "unenhanced_sommerfeld_coefficient_mJ_per_K2_per_mol_of_atoms": 1.29, "density_g_per_cm3": 6.14, "volume_Å3_per_atom": 23.99, "magnetic_order": "none", "dimensions_of_bonding": 3, "is_polar": false, "nearest_neighbours_Å": {"Zn–Zn": 2.55, "Ag–Zn": 2.75, "Ba–Zn": 3.36}, "neighbours": {"Ba1": "10 Zn (2 at 3.36, 4 at 3.59 and 4 at 3.78 Å) and 4 Ag at 3.46 Å", "Ba2": "13 Zn at 3.37 to 3.53 Å and 2 Ag at 3.38 Å", "Ag": "3 Zn (1 at 2.75 and 2 at 2.97 Å) and 6 Ba (2 at 3.38 and 4 at 3.46 Å)", "Zn1": "6 Zn (2 at 2.61 and 4 at 2.97 Å), 1 Ag at 2.75 Å and 5 Ba (1 at 3.48 and 4 at 3.78 Å)", "Zn2": "6 Zn (3 at 2.55 to 2.61 and 3 at 2.97 to 2.98 Å) and 4 Ba (1 at 3.36, 2 at 3.37 and 1 at 3.53 Å)", "Zn3": "4 Zn (3 at 2.61 and 1 at 2.98 Å), 1 Ag at 2.97 Å and 5 Ba (2 at 3.37, 1 at 3.50 and 2 at 3.59 Å)"}, "lowest_mixture_of_other_formulas": [{"formula": "BaZn5", "space_group": "Cmcm", "share_of_atoms": 0.75, "formation_energy_eV_per_atom": -0.26, "structure_is_from": "the Materials Project"}, {"formula": "BaAg", "space_group": "Pnma", "share_of_atoms": 0.25, "formation_energy_eV_per_atom": -0.267, "structure_is_from": "the Materials Project"}], "energy_above_that_mixture_meV_per_atom": 73}, "notes_on_the_results": {"notes": ["DFT reaches this structure both by itself and after a learned potential has taken the relaxation's first steps. No distortion of lower symmetry was looked for, except any that an order of spins or orbitals brings, so the crystal may be unstable against one.", "No lower state came from starting with parallel spins."]}, "run_times": {"relaxation_and_ground_state": ["The learned potential PET-MAD, first guess at the structure, which DFT may not use (16 atoms): 20 s on 4 vCPUs (AMD EPYC).", "r²SCAN single point, 3 runs (16 atoms): from 21 s (24 k-points, spin-polarised) to 25 s (80 k-points, light settings) on 4 vCPUs (Intel Xeon), summing to 67 s.", "r²SCAN single point, 3 runs (16 atoms): from 15 s (80 k-points, spin-polarised, light settings) to 35 s (270 k-points) on 16 vCPUs (Intel Xeon), summing to 66 s.", "r²SCAN relaxation, 2 runs (16 atoms): 15 s (48 k-points, 4 steps) and 19 s (120 k-points, 7 steps) on 16 vCPUs.", "r²SCAN single point with band energies (16 atoms, 108 k-points, bands at 142 k-points): 12 s on 16 vCPUs (AMD EPYC).", "Together these used 36 vCPU-minutes."]}}